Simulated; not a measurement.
{"series": "the step X–H → bare X + H in a nearby bond (X is the site's own atom), at the dangling bonds in a stack of HfO₂ on Si(001)", "what_changes": "the site", "about": "These values are gathered from the members' own records, and the series may have further members that aren't given here. A pair of members is compared in the methods that have both. The methods disagree on it if two put it in opposite orders, each by more than any stated margin, and it's otherwise too close to tell if one is within that margin. Signs are counted likewise. A percentage is null where the mean size is within the margin. Agreement between methods doesn't show that they're right.", "quantities": [{"quantity": "the barrier from the start, in eV", "methods_and_checks": ["Plane-wave PAW DFT, with waves that fade out about a cutoff of 510 eV and end at 561, the one k-point (¼, ¼, ¼) and 0.01 eV of Gaussian smearing. A learned potential proposed each route, and r²SCAN and HSE06 each relaxed its ends and its elastic band, unless a member's note says otherwise. The other hybrids are single points on HSE06's path, and the other functionals on r²SCAN's. Each member has its own lowest route, so the partner atoms can differ, as well as what the series changes. A route has a start and an end. Each is this route's own local minimum, with the reactants or the products side by side, and their lowest form can lie well under it. Against 10 measured activation energies of H₂'s reaction with dangling bonds and of the H's loss, with zero-point terms, HSE06 was 0.35 eV off on average (16% of their size). That missed our marks, but beat predicting no change between like cases. The others' mean misses were: HISS 0.36 eV (17%), r²SCAN 0.39 eV (18%). At the Si and Ge of a channel, its barriers counted from H₂ in the gas were on average 0.33 eV too low (21%), and its energies to free an H atom 0.48 eV too high (18%). Some of the measured barriers count from H₂ dissolved in the oxide, which could move that first error by 0.1 eV (6%) either way. Those are all in Si, SiGe, SiC or SiO₂, and no other material's, passivant's or step's energy was checked."], "members": [{"member": "a dangling bond on Si, backed by three Si, at H111, 0.6 Å into the Si from interface 1, the upper (001) face of Si under HfO₂", "note": "In r²SCAN another route's end, with the products placed otherwise, lies 0.35 eV under this one's, so the barrier from there is that much higher.", "HSE06": 2.4, "HISS": 2.67, "r²SCAN": 2.29, "RPBE": 2.15}, {"member": "a dangling bond on Si, backed by three Si, at H124, 0.7 Å into the Si from interface 2, the lower (001) face of Si under HfO₂", "note": "In HSE06 Si6 doesn't end bare, but bonded to Hf169 too. In r²SCAN another route's end, with the products placed otherwise, lies 0.08 eV under this one's, so the barrier from there is that much higher.", "HSE06": 1.89, "HISS": 2.1, "r²SCAN": 1.82, "RPBE": 1.68}, {"member": "a dangling bond on Si, backed by two Si and one O, at H113, 0.4 Å into the Si from interface 1, the upper (001) face of Si under HfO₂", "note": "In r²SCAN another route's end, with the products placed otherwise, lies 0.69 eV under this one's, so the barrier from there is that much higher.", "HSE06": 2.81, "HISS": 3.07, "r²SCAN": 2.73, "RPBE": 2.58}, {"member": "a dangling bond on Si, backed by two Si and one O, at H122, 0.6 Å into the Si from interface 2, the lower (001) face of Si under HfO₂", "HSE06": 2.67, "HISS": 2.93, "r²SCAN": 2.59, "RPBE": 2.43}], "agreement": {"margin": 0.05, "all methods": {"on_each_member's_sign": {"agree": 4, "disagree": 0}, "on_each_pair's_order": {"agree": 6, "disagree": 0}}, "HISS against HSE06": {"on_each_member's_sign": {"agree": 4, "disagree": 0}, "on_each_pair's_order": {"agree": 6, "disagree": 0}, "mean_difference": 0.25, "mean_absolute_difference_as_percent_of_the_mean_size": 10.2, "mean_absolute_difference_in_changes_between_members_as_percent_of_their_mean_size": 5.9}, "r²SCAN against HSE06": {"on_each_member's_sign": {"agree": 4, "disagree": 0}, "on_each_pair's_order": {"agree": 6, "disagree": 0}, "mean_difference": -0.085, "mean_absolute_difference_as_percent_of_the_mean_size": 3.5, "mean_absolute_difference_in_changes_between_members_as_percent_of_their_mean_size": 4.0}, "RPBE against HSE06": {"on_each_member's_sign": {"agree": 4, "disagree": 0}, "on_each_pair's_order": {"agree": 6, "disagree": 0}, "mean_difference": -0.232, "mean_absolute_difference_as_percent_of_the_mean_size": 9.5, "mean_absolute_difference_in_changes_between_members_as_percent_of_their_mean_size": 4.3}}}, {"quantity": "the reverse barrier, in eV", "methods_and_checks": ["Plane-wave PAW DFT, with waves that fade out about a cutoff of 510 eV and end at 561, the one k-point (¼, ¼, ¼) and 0.01 eV of Gaussian smearing. A learned potential proposed each route, and r²SCAN and HSE06 each relaxed its ends and its elastic band, unless a member's note says otherwise. The other hybrids are single points on HSE06's path, and the other functionals on r²SCAN's. Each member has its own lowest route, so the partner atoms can differ, as well as what the series changes. A route has a start and an end. Each is this route's own local minimum, with the reactants or the products side by side, and their lowest form can lie well under it. Against 10 measured activation energies of H₂'s reaction with dangling bonds and of the H's loss, with zero-point terms, HSE06 was 0.35 eV off on average (16% of their size). That missed our marks, but beat predicting no change between like cases. The others' mean misses were: HISS 0.36 eV (17%), r²SCAN 0.39 eV (18%). At the Si and Ge of a channel, its barriers counted from H₂ in the gas were on average 0.33 eV too low (21%), and its energies to free an H atom 0.48 eV too high (18%). Some of the measured barriers count from H₂ dissolved in the oxide, which could move that first error by 0.1 eV (6%) either way. Those are all in Si, SiGe, SiC or SiO₂, and no other material's, passivant's or step's energy was checked."], "members": [{"member": "a dangling bond on Si, backed by three Si, at H111, 0.6 Å into the Si from interface 1, the upper (001) face of Si under HfO₂", "note": "In r²SCAN another route's end, with the products placed otherwise, lies 0.35 eV under this one's, so the barrier from there is that much higher.", "HSE06": 0.57, "HISS": 0.69, "r²SCAN": 0.54, "RPBE": 0.46}, {"member": "a dangling bond on Si, backed by three Si, at H124, 0.7 Å into the Si from interface 2, the lower (001) face of Si under HfO₂", "note": "In HSE06 Si6 doesn't end bare, but bonded to Hf169 too. In r²SCAN another route's end, with the products placed otherwise, lies 0.08 eV under this one's, so the barrier from there is that much higher.", "HSE06": 0.54, "HISS": 0.65, "r²SCAN": 0.52, "RPBE": 0.43}, {"member": "a dangling bond on Si, backed by two Si and one O, at H113, 0.4 Å into the Si from interface 1, the upper (001) face of Si under HfO₂", "note": "In r²SCAN another route's end, with the products placed otherwise, lies 0.69 eV under this one's, so the barrier from there is that much higher.", "HSE06": 0.15, "HISS": 0.22, "r²SCAN": 0.13, "RPBE": 0.07}, {"member": "a dangling bond on Si, backed by two Si and one O, at H122, 0.6 Å into the Si from interface 2, the lower (001) face of Si under HfO₂", "HSE06": 0.51, "HISS": 0.61, "r²SCAN": 0.48, "RPBE": 0.41}], "agreement": {"margin": 0.05, "all methods": {"on_each_member's_sign": {"agree": 4, "disagree": 0}, "on_each_pair's_order": {"agree": 3, "disagree": 0, "too_close_to_tell": 3}}, "HISS against HSE06": {"on_each_member's_sign": {"agree": 4, "disagree": 0}, "on_each_pair's_order": {"agree": 4, "disagree": 0, "too_close_to_tell": 2}, "mean_difference": 0.1, "mean_absolute_difference_as_percent_of_the_mean_size": 22.6, "mean_absolute_difference_in_changes_between_members_as_percent_of_their_mean_size": 12.4}, "r²SCAN against HSE06": {"on_each_member's_sign": {"agree": 4, "disagree": 0}, "on_each_pair's_order": {"agree": 4, "disagree": 0, "too_close_to_tell": 2}, "mean_difference": -0.025, "mean_absolute_difference_as_percent_of_the_mean_size": 5.6, "mean_absolute_difference_in_changes_between_members_as_percent_of_their_mean_size": 3.1}, "RPBE against HSE06": {"on_each_member's_sign": {"agree": 4, "disagree": 0}, "on_each_pair's_order": {"agree": 3, "disagree": 0, "too_close_to_tell": 3}, "mean_difference": -0.1, "mean_absolute_difference_as_percent_of_the_mean_size": 22.6, "mean_absolute_difference_in_changes_between_members_as_percent_of_their_mean_size": 7.8}}}, {"quantity": "the reaction energy, in eV", "methods_and_checks": ["Plane-wave PAW DFT, with waves that fade out about a cutoff of 510 eV and end at 561, the one k-point (¼, ¼, ¼) and 0.01 eV of Gaussian smearing. A learned potential proposed each route, and r²SCAN and HSE06 each relaxed its ends and its elastic band, unless a member's note says otherwise. The other hybrids are single points on HSE06's path, and the other functionals on r²SCAN's. Each member has its own lowest route, so the partner atoms can differ, as well as what the series changes. A route has a start and an end. Each is this route's own local minimum, with the reactants or the products side by side, and their lowest form can lie well under it. Against 10 measured activation energies of H₂'s reaction with dangling bonds and of the H's loss, with zero-point terms, HSE06 was 0.35 eV off on average (16% of their size). That missed our marks, but beat predicting no change between like cases. The others' mean misses were: HISS 0.36 eV (17%), r²SCAN 0.39 eV (18%). At the Si and Ge of a channel, its barriers counted from H₂ in the gas were on average 0.33 eV too low (21%), and its energies to free an H atom 0.48 eV too high (18%). Some of the measured barriers count from H₂ dissolved in the oxide, which could move that first error by 0.1 eV (6%) either way. Those are all in Si, SiGe, SiC or SiO₂, and no other material's, passivant's or step's energy was checked."], "members": [{"member": "a dangling bond on Si, backed by three Si, at H111, 0.6 Å into the Si from interface 1, the upper (001) face of Si under HfO₂", "note": "In r²SCAN another route's end, with the products placed otherwise, lies 0.35 eV under this one's, so the barrier from there is that much higher.", "HSE06": 1.83, "HISS": 1.98, "r²SCAN": 1.75, "RPBE": 1.68}, {"member": "a dangling bond on Si, backed by three Si, at H124, 0.7 Å into the Si from interface 2, the lower (001) face of Si under HfO₂", "note": "In HSE06 Si6 doesn't end bare, but bonded to Hf169 too. In r²SCAN another route's end, with the products placed otherwise, lies 0.08 eV under this one's, so the barrier from there is that much higher.", "HSE06": 1.35, "HISS": 1.45, "r²SCAN": 1.3, "RPBE": 1.25}, {"member": "a dangling bond on Si, backed by two Si and one O, at H113, 0.4 Å into the Si from interface 1, the upper (001) face of Si under HfO₂", "note": "In r²SCAN another route's end, with the products placed otherwise, lies 0.69 eV under this one's, so the barrier from there is that much higher.", "HSE06": 2.67, "HISS": 2.84, "r²SCAN": 2.6, "RPBE": 2.5}, {"member": "a dangling bond on Si, backed by two Si and one O, at H122, 0.6 Å into the Si from interface 2, the lower (001) face of Si under HfO₂", "HSE06": 2.16, "HISS": 2.32, "r²SCAN": 2.1, "RPBE": 2.02}], "agreement": {"margin": 0.05, "all methods": {"on_each_member's_sign": {"agree": 4, "disagree": 0}, "on_each_pair's_order": {"agree": 6, "disagree": 0}}, "HISS against HSE06": {"on_each_member's_sign": {"agree": 4, "disagree": 0}, "on_each_pair's_order": {"agree": 6, "disagree": 0}, "mean_difference": 0.145, "mean_absolute_difference_as_percent_of_the_mean_size": 7.2, "mean_absolute_difference_in_changes_between_members_as_percent_of_their_mean_size": 5.1}, "r²SCAN against HSE06": {"on_each_member's_sign": {"agree": 4, "disagree": 0}, "on_each_pair's_order": {"agree": 6, "disagree": 0}, "mean_difference": -0.065, "mean_absolute_difference_as_percent_of_the_mean_size": 3.2, "mean_absolute_difference_in_changes_between_members_as_percent_of_their_mean_size": 2.3}, "RPBE against HSE06": {"on_each_member's_sign": {"agree": 4, "disagree": 0}, "on_each_pair's_order": {"agree": 6, "disagree": 0}, "mean_difference": -0.14, "mean_absolute_difference_as_percent_of_the_mean_size": 7.0, "mean_absolute_difference_in_changes_between_members_as_percent_of_their_mean_size": 5.1}}}, {"quantity": "the top's height over the separated reactants, with the site neutral, any molecule in the gas and any carrier at the band edge of Si, in eV", "methods_and_checks": ["Plane-wave PAW DFT, with waves that fade out about a cutoff of 510 eV and end at 561, the one k-point (¼, ¼, ¼) and 0.01 eV of Gaussian smearing. A learned potential proposed each route, and r²SCAN and HSE06 each relaxed its ends and its elastic band, unless a member's note says otherwise. The other hybrids are single points on HSE06's path, and the other functionals on r²SCAN's. Each member has its own lowest route, so the partner atoms can differ, as well as what the series changes. A route has a start and an end. Each is this route's own local minimum, with the reactants or the products side by side, and their lowest form can lie well under it. Against 10 measured activation energies of H₂'s reaction with dangling bonds and of the H's loss, with zero-point terms, HSE06 was 0.35 eV off on average (16% of their size). That missed our marks, but beat predicting no change between like cases. The others' mean misses were: HISS 0.36 eV (17%), r²SCAN 0.39 eV (18%). At the Si and Ge of a channel, its barriers counted from H₂ in the gas were on average 0.33 eV too low (21%), and its energies to free an H atom 0.48 eV too high (18%). Some of the measured barriers count from H₂ dissolved in the oxide, which could move that first error by 0.1 eV (6%) either way. Those are all in Si, SiGe, SiC or SiO₂, and no other material's, passivant's or step's energy was checked."], "members": [{"member": "a dangling bond on Si, backed by three Si, at H111, 0.6 Å into the Si from interface 1, the upper (001) face of Si under HfO₂", "note": "In r²SCAN another route's end, with the products placed otherwise, lies 0.35 eV under this one's, so the barrier from there is that much higher.", "HSE06": 2.4, "HISS": 2.67, "r²SCAN": 2.29, "RPBE": 2.15}, {"member": "a dangling bond on Si, backed by three Si, at H124, 0.7 Å into the Si from interface 2, the lower (001) face of Si under HfO₂", "note": "In HSE06 Si6 doesn't end bare, but bonded to Hf169 too. In r²SCAN another route's end, with the products placed otherwise, lies 0.08 eV under this one's, so the barrier from there is that much higher.", "HSE06": 1.89, "HISS": 2.1, "r²SCAN": 1.82, "RPBE": 1.68}, {"member": "a dangling bond on Si, backed by two Si and one O, at H113, 0.4 Å into the Si from interface 1, the upper (001) face of Si under HfO₂", "note": "In r²SCAN another route's end, with the products placed otherwise, lies 0.69 eV under this one's, so the barrier from there is that much higher.", "HSE06": 2.81, "HISS": 3.07, "r²SCAN": 2.73, "RPBE": 2.58}, {"member": "a dangling bond on Si, backed by two Si and one O, at H122, 0.6 Å into the Si from interface 2, the lower (001) face of Si under HfO₂", "HSE06": 2.67, "HISS": 2.93, "r²SCAN": 2.59, "RPBE": 2.43}], "agreement": {"margin": 0.05, "all methods": {"on_each_member's_sign": {"agree": 4, "disagree": 0}, "on_each_pair's_order": {"agree": 6, "disagree": 0}}, "HISS against HSE06": {"on_each_member's_sign": {"agree": 4, "disagree": 0}, "on_each_pair's_order": {"agree": 6, "disagree": 0}, "mean_difference": 0.25, "mean_absolute_difference_as_percent_of_the_mean_size": 10.2, "mean_absolute_difference_in_changes_between_members_as_percent_of_their_mean_size": 5.9}, "r²SCAN against HSE06": {"on_each_member's_sign": {"agree": 4, "disagree": 0}, "on_each_pair's_order": {"agree": 6, "disagree": 0}, "mean_difference": -0.085, "mean_absolute_difference_as_percent_of_the_mean_size": 3.5, "mean_absolute_difference_in_changes_between_members_as_percent_of_their_mean_size": 4.0}, "RPBE against HSE06": {"on_each_member's_sign": {"agree": 4, "disagree": 0}, "on_each_pair's_order": {"agree": 6, "disagree": 0}, "mean_difference": -0.232, "mean_absolute_difference_as_percent_of_the_mean_size": 9.5, "mean_absolute_difference_in_changes_between_members_as_percent_of_their_mean_size": 4.3}}}]}